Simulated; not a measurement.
{"formula": "MnRu4Al5", "space_group": "P4/mmm", "property": "Mössbauer parameters", "of": {"nucleus": "99Ru"}, "method": {"name": "r²SCAN", "program": "dft", "known_error": "In our tests its isomer shifts missed 11 measured ones by 0.06 mm/s on average, of a range of 1.9."}, "notes": ["The parameters are for atoms at rest. Velocities are for the γ ray of 89.4 keV. The coupling is eQVzz, for the excited level's tabulated quadrupole moment Q of +231 mb (Stone, IAEA, INDC(NDS)-0833, 2021). A site's number counts its element's sites in the structure's order.", "The hyperfine field rests on the calculated magnetic order, leaves out its orbital and dipolar parts, which can be as large, and isn't given as a value. In our tests on two oxides, with parallel spins, it was 0.9 and 2.9 times the measured one.", "The isomer shift is against Ru metal, from the density at the nucleus by a straight line that is fitted to the measured shifts of 11 sites. Four of those are complex ions, which we calculated in salts of our own choice. We haven't compared this nucleus's calculated couplings with measured ones.", "The gradients are those of the magnetic state, whose order, uneven filling of the orbitals or slight distortion can give a site a gradient or an asymmetry that the structure's symmetry forbids.", "The remaining notes are on the crystal's structure and ground state.", "r²SCAN can give a metal moments that are too large, or that the real one lacks, and can choose the wrong order."], "values": {"sites": {"Ru1": {"isomer_shift_mm_per_s": -0.4, "quadrupole_coupling_mm_per_s": 0.09, "Vzz_1e21_V_per_m2": 1.18, "asymmetry": 0, "Vzz_axis": "along c", "contact_hyperfine_field_T": null}, "Ru2": {"isomer_shift_mm_per_s": -0.41, "quadrupole_coupling_mm_per_s": -0.12, "Vzz_1e21_V_per_m2": -1.54, "asymmetry": 0, "Vzz_axis": "along c", "contact_hyperfine_field_T": null}}, "mean_isomer_shift_mm_per_s": -0.41}, "structure": {"cell": {"a": 3.025, "c": 14.723}, "sites": [["Mn", "1a", 0, 0, 0], ["Ru", "2g", 0, 0, 0.1964], ["Ru", "2g", 0, 0, 0.3994], ["Al", "1d", 0.5, 0.5, 0.5], ["Al", "2h", 0.5, 0.5, 0.1091], ["Al", "2h", 0.5, 0.5, 0.3006]], "relaxed_in": "r²SCAN", "starting_structure": "a calculated one from the Alexandria database"}, "ground_state": {"method": "r²SCAN", "program": "dft", "energy_above_hull_meV_per_atom": 52, "magnetic_order": "antiferromagnetic"}, "notes_on_the_results": {"notes": ["At Ru1, a coarser mesh of k-points changes the quadrupole coupling by 0.02 mm/s.", "At Ru1 the calculation gives a contact hyperfine field of size 16.1 T.", "At Ru2 the calculation gives a contact hyperfine field of size 1.6 T.", "By Löwdin's projections, Ru1's d orbitals hold 7.66 electrons, and dxy + dx²−y² − (dxz + dyz)/2 − dz² is −0.01, with z along the axis of Vzz; Ru2's d orbitals hold 7.61 electrons, and dxy + dx²−y² − (dxz + dyz)/2 − dz² is −0.02, with z along the axis of Vzz. These counts move charge from anions to cations, so they compare only between sites with like neighbours, and to about 0.03 electron. A positive imbalance makes Vzz more positive, but uneven p orbitals, which aren't counted, often outweigh it."]}, "run_times": {"this_property": ["r²SCAN single point with electric field gradients, 2 runs (20 atoms, spin-polarised): 15 s (324 k-points) and 24 s (726 k-points) on 16 vCPUs (AMD EPYC).", "r²SCAN single point (20 atoms, 512 k-points, spin-polarised): 24 s on 16 vCPUs (AMD EPYC).", "Together these used 17 vCPU-minutes."]}}